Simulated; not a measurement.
{"formula": "HgCd2S3", "space_group": "Cc", "property": "surface energy and band edges", "of": {"face": "(1 1 0)", "terminations": ["Hg, with S at 0.24 Å and Hg at 1.00 Å beneath it as cut", "S, with Cd at 0.23 Å, S at 0.99 Å, Cd at 1.23 Å, S at 1.95 Å, Cd at 2.22 Å, S at 2.94 Å and Cd at 3.20 Å beneath it as cut"]}, "method": {"name": "r²SCAN+rVV10 on a slab", "program": "dft"}, "notes": ["The cut breaks 5.9 Hg–S (2.55 to 2.56 Å) and 3.9 Cd–S (2.53 Å) bonds per nm², for the two new faces together.", "The slab's two sides differ, so its energy and stress are their means, and any pair of numbers is in the order of the terminations.", "The slab is bare and stoichiometric. A learned potential (PET-OMat) chose its cut.", "The values leave out spin–orbit coupling.", "The remaining notes are on the crystal's structure and ground state.", "Without spin–orbit coupling, a narrow gap in r²SCAN+rVV10 of a compound of Sb, Te, Hg or Tl can be too wide as well as too narrow."], "caution": "Some of these results are doubtful; see the notes after them.", "structure": {"cell": {"a": 7.182, "b": 12.436, "c": 7.188, "beta": 109.53}, "sites": [["Hg", "4a", 0, 0.0841, 0], ["Cd", "4a", 0.0001, 0.25, 0.5002], ["Cd", "4a", 0.4985, 0.0829, 0.5002], ["S", "4a", 0.3729, 0.4159, 0.123], ["S", "4a", 0.3739, 0.2483, 0.6266], ["S", "4a", 0.3774, 0.0837, 0.1266]], "relaxed_in": "r²SCAN+rVV10", "starting_structure": "a calculated one from the Alexandria database", "slab": {"atoms": 36, "thickness_A": 17.8, "surface_cell": {"a": 7.18, "b": 7.19, "gamma": 80.4}}}, "values": {"mean_surface_energy_J_per_m2": null, "ionisation_energy_eV": null, "electron_affinity_eV": null}, "ground_state": {"method": "r²SCAN+rVV10", "program": "dft", "energy_above_hull_meV_per_atom": 18, "magnetic_order": "none"}, "notes_on_the_results": {"notes": ["As cut, the slab has an electric field inside, from a polar cut or from charge that passes between its sides, and it wasn't relaxed. Another termination of this face needn't have one. Such a field tilts a slab's levels, and makes its energy depend on its thickness. So its figures are unreliable, and none is given as a value."], "on_the_method": {"known_error": "None applies, since it gives no value."}}, "run_times": {"this_property": ["The learned potential PET-OMat, first guess at the structure, which DFT may not use (12 atoms): 8 s on 4 vCPUs (AMD EPYC).", "The learned potential PET-OMat, screening and relaxations of candidate slabs, 4 runs (at most 128 atoms): from 36 s (1 face) to 5.4 min (15 faces) on 16 vCPUs, summing to 8.2 min.", "r²SCAN+rVV10 relaxation in a fixed cell (24 atoms, 16 k-points, cell with vacuum, 5 steps): 1.8 min on 4 vCPUs (Intel Xeon 6975P-C).", "r²SCAN+rVV10 relaxation in a fixed cell, 5 runs (cell with vacuum): from 73 s (60 atoms, 4 k-points, 4 steps) to 4.0 min (96 atoms, 8 k-points, 5 steps) on 16 vCPUs (AMD EPYC), summing to 12 min.", "r²SCAN+rVV10 single point, 5 runs: from 35 s (12 atoms, 96 k-points) to 4.0 min (24 atoms, 16 k-points, cell with vacuum) on 4 vCPUs, summing to 6.8 min.", "r²SCAN+rVV10 single point, 15 runs: from 14 s (12 atoms, 136 k-points) to 3.7 min (36 atoms, 64 k-points, cell with vacuum) on 16 vCPUs (AMD EPYC), summing to 26 min.", "r²SCAN+rVV10 single point with band energies, 3 runs (cell with vacuum): from 79 s (36 atoms, 16 k-points, bands at 20 k-points) to 5.8 min (96 atoms, 9 k-points, bands at 14 k-points) on 16 vCPUs (AMD EPYC), summing to 12 min.", "r²SCAN+rVV10 single point with band energies, 2 runs (12 atoms, bands at 1 k-point): 18 s (4×4×4 k-mesh) and 19 s (63 k-points) on 4 vCPUs (AMD EPYC).", "HSE06 single point (12 atoms, 63 k-points): 34 s on 16 vCPUs (AMD EPYC).", "HSE06 single point, 2 runs (cell with vacuum): 5.7 min (24 atoms, 9 k-points) and 54 min (60 atoms, 3 k-points) on 16 vCPUs (AMD EPYC).", "HSE06 single point (60 atoms, 4 k-points, cell with vacuum): 50 min on 32 vCPUs (AMD EPYC).", "Together these used 58 vCPU-hours.", "These runs were for 5 cuts of its faces together."]}}